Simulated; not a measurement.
{"formula": "Ba3CdTa2O9", "space_group": "P-3m1", "property": "infrared spectrum", "method": {"name": "r²SCAN, from the harmonic vibrations at Γ and the Born charges", "program": "dft", "known_error": "In our tests of r²SCAN on 200 measured infrared and Raman lines of 41 crystals, half of the frequencies were within 1.6% and nine in ten within 7%, soft ones worst, but no intensity was compared with a measurement."}, "notes": ["By symmetry, the optical modes are 4A1g + 5Eg, seen in Raman spectra alone; 7A2u + 9Eu, seen in infrared spectra alone; and 2A1u + A2g, seen in neither.", "Only a few kinds of bond are examined in naming a mode's motion, so it may also stretch others.", "The lines are at their harmonic, transverse frequencies. Stability away from Γ wasn't calculated. Intensities are areas, averaged over directions and for a mole of the formula as it's written. A relative one has the largest as 100, and is null where symmetry forbids the line. Brackets give the direction of the field that is absorbed. Only the main shares of the kinetic energy are given.", "The values leave out spin–orbit coupling.", "The remaining notes are on the crystal's structure and ground state.", "In a wide-gap oxide of Ti, V, Nb, Ta, Mo or W, the gap in r²SCAN is typically 0 to 15% below the measured edge of absorption, by our tests.", "With spin–orbit coupling a gap in r²SCAN is usually too narrow, so it needn't be nearer the real one than the gap without."], "caution": "Some of these results are doubtful; see the notes after them.", "structure": {"cell": {"a": 5.885, "c": 7.273}, "sites": [["Ba", "1a", 0, 0, 0], ["Ba", "2d", "1/3", "2/3", 0.3369], ["Cd", "1b", 0, 0, 0.5], ["Ta", "2d", "1/3", "2/3", 0.832], ["O", "3e", 0.5, 0, 0], ["O", "6i", 0.1767, 0.8233, 0.6864]], "relaxed_in": "r²SCAN", "starting_structure": "a calculated one from the Materials Project"}, "values": {"infrared_active_lines": 16, "strongest_line_cm-1": 153, "its_intensity_km_per_mol": 2596, "total_intensity_km_per_mol": 16720, "highest_polar_longitudinal_frequency_cm-1": 835, "lines": [{"frequency_cm-1": 72, "symmetry": "A1u", "relative_intensity": null, "raman_active": false, "kinetic_energy": "O 100%"}, {"frequency_cm-1": 86, "symmetry": "A2u (∥ c)", "relative_intensity": 9, "raman_active": false, "kinetic_energy": "Ba 89%"}, {"frequency_cm-1": 86, "symmetry": "A1g", "relative_intensity": null, "raman_active": true, "kinetic_energy": "Ba 92%"}, {"frequency_cm-1": 86, "symmetry": "Eg", "relative_intensity": null, "raman_active": true, "kinetic_energy": "Ba 88%"}, {"frequency_cm-1": 88, "symmetry": "Eu (⊥ c)", "relative_intensity": 43, "raman_active": false, "kinetic_energy": "Ba 59%, O 34%"}, {"frequency_cm-1": 103, "symmetry": "Eu (⊥ c)", "relative_intensity": 21, "raman_active": false, "kinetic_energy": "O 51%, Ba 46%"}, {"frequency_cm-1": 103, "symmetry": "A2u (∥ c)", "relative_intensity": 12, "raman_active": false, "kinetic_energy": "Ba 62%, Ta 24%"}, {"frequency_cm-1": 110, "symmetry": "A2g", "relative_intensity": null, "raman_active": false, "kinetic_energy": "O 100%"}, {"frequency_cm-1": 115, "symmetry": "Eu (⊥ c)", "relative_intensity": 12, "raman_active": false, "kinetic_energy": "Ba 47%, O 35%"}, {"frequency_cm-1": 120, "symmetry": "Eg", "relative_intensity": null, "raman_active": true, "kinetic_energy": "O 61%, Ta 29%"}, {"frequency_cm-1": 153, "symmetry": "Eu (⊥ c)", "relative_intensity": 100, "raman_active": false, "kinetic_energy": "Cd 57%, O 38%"}, {"frequency_cm-1": 172, "symmetry": "A2u (∥ c)", "relative_intensity": 25, "raman_active": false, "kinetic_energy": "Cd 77%, O 17%"}, {"frequency_cm-1": 194, "symmetry": "Eu (⊥ c)", "relative_intensity": 64, "raman_active": false, "kinetic_energy": "O 45%, Ta 30%, Cd 22%"}, {"frequency_cm-1": 199, "symmetry": "A1g", "relative_intensity": null, "raman_active": true, "kinetic_energy": "Ta 83%"}, {"frequency_cm-1": 225, "symmetry": "Eu (⊥ c)", "relative_intensity": 57, "raman_active": false, "kinetic_energy": "O 86%"}, {"frequency_cm-1": 235, "symmetry": "Eg", "relative_intensity": null, "raman_active": true, "kinetic_energy": "Ta 53%, O 46%"}, {"frequency_cm-1": 240, "symmetry": "A1u", "relative_intensity": null, "raman_active": false, "kinetic_energy": "O 100%"}, {"frequency_cm-1": 263, "symmetry": "A2u (∥ c)", "relative_intensity": 76, "raman_active": false, "kinetic_energy": "O 56%, Ta 35%"}, {"frequency_cm-1": 341, "symmetry": "Eg", "relative_intensity": null, "raman_active": true, "kinetic_energy": "O 94%"}, {"frequency_cm-1": 394, "symmetry": "Eu (⊥ c)", "relative_intensity": 0, "raman_active": false, "kinetic_energy": "O 100%"}, {"frequency_cm-1": 397, "symmetry": "A1g", "relative_intensity": null, "raman_active": true, "kinetic_energy": "O 92%"}, {"frequency_cm-1": 407, "symmetry": "A2u (∥ c)", "relative_intensity": 0, "raman_active": false, "kinetic_energy": "O 99%"}, {"frequency_cm-1": 512, "symmetry": "Eu (⊥ c)", "relative_intensity": 59, "raman_active": false, "kinetic_energy": "O 100%", "motion": "stretches Ta–O"}, {"frequency_cm-1": 560, "symmetry": "A2u (∥ c)", "relative_intensity": 75, "raman_active": false, "kinetic_energy": "O 98%", "motion": "stretches Ta–O"}, {"frequency_cm-1": 594, "symmetry": "Eg", "relative_intensity": null, "raman_active": true, "kinetic_energy": "O 96%", "motion": "stretches Ta–O"}, {"frequency_cm-1": 642, "symmetry": "Eu (⊥ c)", "relative_intensity": 87, "raman_active": false, "kinetic_energy": "O 97%", "motion": "stretches Ta–O"}, {"frequency_cm-1": 825, "symmetry": "A1g", "relative_intensity": null, "raman_active": true, "kinetic_energy": "O 97%", "motion": "stretches Ta–O"}, {"frequency_cm-1": 829, "symmetry": "A2u (∥ c)", "relative_intensity": 3, "raman_active": false, "kinetic_energy": "O 100%", "motion": "stretches Ta–O"}]}, "ground_state": {"method": "r²SCAN", "program": "dft", "energy_above_hull_meV_per_atom": 0, "magnetic_order": "none"}, "notes_on_the_results": {"notes": ["The second strongest line, at 642 cm⁻¹, is 87% as strong as the strongest, so a small error could make them change places.", "The Born charges, as means over directions and each element's atoms, are 2.77 for Ba, 2.89 for Cd, 6.64 for Ta and −2.72 for O. A line's dipole needn't follow from the mean Born charges, since their principal values run from −5.14 to −1.81 for O."]}, "run_times": {"this_property": ["r²SCAN DFPT Γ-point phonons, permittivity and Born charges with their ground state (15 atoms, 4×4×4 k-mesh, further k-points of its own for the field's response): 34 s on 16 vCPUs (AMD EPYC)."]}}